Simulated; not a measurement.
{"formula": "GdYCF2", "space_group": "P3m1", "property": "orbital make-up of the electronic states", "method": {"name": "r²SCAN, with Löwdin's projections of the states", "program": "our DFT code", "known_error": "In our tests on 61 crystals, our DFT code and VASP agreed within 0.05 eV on a centre and 1 point on a share nine times in ten, but another choice of orbitals often changes a share by 10 to 60% of itself, and typically moves a centre by 0.1 eV, or by 0.3 for an early metal's d and 0.7 for a metal's p."}, "notes": ["Our DFT code projects the states on free atoms' orbitals, made orthogonal by Löwdin's method, and our own script averages over energy, so counts and shares are approximate.", "A shell's centre is the mean energy of the middle 80% of its filled states, over all its element's atoms, and its marks are the means around their 10% and 90% points. Its count includes its share of the bonds, so a formally empty shell has one too.", "What a shell has below the lowest energy that is counted, as in the 2s bands of N, O and F, is left out, so its count can be short.", "r²SCAN puts Gd's filled 4f states about 3 eV too high, and its empty ones too low.", "Energies are from the valence-band top, and states are counted down to −12 eV. A shell may have gaps between its marks, so its centre is a mean and needn't be a level. Weight in a distant band can pull a mark far out, and the centre too.", "The shares of the highest filled and the lowest empty state are means over any states that are degenerate with them. Those within 0.3 eV can differ, since a flatter band nearby can outweigh that state.", "The rest of the states lies in shells that aren't named, such as most elements' outer s, or in no orbital, as between the atoms. Most metals' empty p shells aren't projected on, so their neighbours' counts and shares take in part of that weight.", "The d shells of Gd and Y are wide enough to take in part of the neighbours' states, so their weight in the filled states can be too high.", "These states are calculated without spin–orbit coupling, which would split Gd 4f.", "The remaining notes are on the crystal's structure and ground state.", "The gap in r²SCAN is typically 20 to 30% too narrow, by our tests.", "r²SCAN can choose the wrong magnetic order, or give one to a crystal that really has none."], "values": {"filled_shells": {"Gd 5d": {"electrons_per_atom": 1.6, "centre_eV": -2.78, "lower_mark_eV": -8.1, "upper_mark_eV": -0.2}, "Gd 4f": {"electrons_per_atom": 7.1, "centre_eV": -3.92, "lower_mark_eV": -4.0, "upper_mark_eV": -3.9}, "Y 4d": {"electrons_per_atom": 1.5, "centre_eV": -2.94, "lower_mark_eV": -8.0, "upper_mark_eV": -0.2}, "C 2p": {"electrons_per_atom": 3.4, "centre_eV": -0.62, "lower_mark_eV": -1.2, "upper_mark_eV": -0.1}, "F 2p": {"electrons_per_atom": 5.6, "centre_eV": -6.6, "lower_mark_eV": -7.4, "upper_mark_eV": -5.9}}, "shares_within_0.3_eV_of_the_valence_band_top_percent": {"C 2p": 59, "Gd 5d": 17, "Y 4d": 17, "F 2p": 2, "Gd 4f": 2, "the rest": 3}, "shares_within_0.3_eV_of_the_conduction_band_bottom_percent": {"Y 4d": 46, "Gd 5d": 44, "F 2p": 5, "C 2p": 2, "Gd 4f": 2, "the rest": 2}, "shares_of_the_highest_filled_state_percent": {"C 2p": 60, "Gd 5d": 16, "Y 4d": 14, "F 2p": 4, "Gd 4f": 4, "the rest": 2}, "shares_of_the_lowest_empty_state_percent": {"Y 4d": 47, "Gd 5d": 45, "F 2p": 5, "Gd 4f": 1, "the rest": 2}}, "structure": {"cell": {"a": 3.693, "c": 6.382}, "sites": [["Gd", "1a", 0, 0, 0], ["Y", "1b", "1/3", "2/3", 0.4287], ["C", "1c", "2/3", "1/3", 0.213], ["F", "1a", 0, 0, 0.5916], ["F", "1b", "1/3", "2/3", 0.8167]], "relaxed_in": "r²SCAN", "starting_structure": "a calculated one from the Open Quantum Materials Database"}, "ground_state": {"method": "r²SCAN", "program": "our DFT code", "energy_above_hull_meV_per_atom": 1, "magnetic_order": "antiferromagnetic"}, "run_times": {"this_property": ["Our DFT code, r²SCAN single point with density of states (10 atoms, 112 k-points, 1,215-point k-mesh for the density of states, spin-polarised): 93 s on 16 vCPUs (Intel Xeon)."]}}